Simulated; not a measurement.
{"formula": "MgAl2O4", "space_group": "R3m", "property": "relaxed structure and formation energy", "method": {"name": "r²SCAN", "program": "dft", "known_error": "On oxides and halides in our tests, it missed measured formation enthalpies by 0.07 eV per atom and volumes by 1% on average. Its competing phases and elements may have used any of our builds. Put on one zero, their energies agreed within 0.13 meV per atom in nine of ten, but about one magnetic run in fifty ended in another state."}, "notes": ["A learned potential took the relaxation's first steps, and DFT finished it. No distortion of lower symmetry was looked for, except any that an order of spins or orbitals brings, so the crystal may be unstable against one.", "The hull is built from a list of measured and predicted phases of these elements, in the same method. Most of those were relaxed by a learned potential and then loosely by DFT, which in a few left the potential's cell as it was.", "A label such as Mg1 counts that element's sites, in the structure's order.", "The formation energy is relative to hcp Mg, fcc Al and O₂ molecules.", "The gap in r²SCAN is typically 20 to 30% too narrow, by our tests."], "structure": {"cell": {"a": 5.689, "c": 14.059}, "sites": [["Mg", "3a", 0, 0, 0], ["Mg", "3a", 0, 0, 0.3768], ["Al", "3a", 0, 0, 0.6187], ["Al", "9b", 0.1711, 0.8289, 0.8309], ["O", "3a", 0, 0, 0.2385], ["O", "3a", 0, 0, 0.7529], ["O", "9b", 0.1531, 0.8469, 0.0927], ["O", "9b", 0.1731, 0.8269, 0.5744]], "relaxed_in": "r²SCAN", "before_relaxation": {"source": "a calculated one from the Materials Project", "space_group": "R3m", "cell": {"a": 5.749, "c": 14.224}, "sites": [["Mg", "3a", 0, 0, 0], ["Mg", "3a", 0, 0, 0.3766], ["Al", "3a", 0, 0, 0.6184], ["Al", "9b", 0.1713, 0.8287, 0.8309], ["O", "3a", 0, 0, 0.2385], ["O", "3a", 0, 0, 0.7528], ["O", "9b", 0.1531, 0.8469, 0.093], ["O", "9b", 0.1731, 0.8269, 0.5745]]}}, "values": {"formation_energy_eV_per_atom": -3.206, "energy_above_hull_meV_per_atom": 48, "cohesive_energy_eV_per_atom": 6.1, "band_gap_eV": 5.49, "gap_is_direct": true, "least_direct_gap_eV": 5.49, "density_g_per_cm3": 3.6, "volume_Å3_per_atom": 9.38, "magnetic_order": "none", "dimensions_of_bonding": 3, "is_polar": true, "nearest_neighbours_Å": {"Al–O": 1.82, "Mg–O": 1.91}, "neighbours": {"Mg1": "6 O (3 at 1.99 and 3 at 2.04 Å) [MgO₆ octahedron, angles 82 to 97°]", "Mg2": "4 O (3 at 1.91 and 1 at 1.94 Å) [MgO₄ tetrahedron]", "Al1": "4 O (3 at 1.82 and 1 at 1.89 Å) [AlO₄ tetrahedron]", "Al2": "6 O at 1.85 to 2.01 Å [AlO₆ octahedron, angles 85 to 95°]", "O1 and O4": "3 Al at 1.82 to 1.96 Å and 1 Mg at 1.94 to 2.04 Å", "O2": "4 Al (1 at 1.89 and 3 at 2.01 Å)", "O3": "2 Al at 1.85 Å and 2 Mg at 1.91 and 1.99 Å"}, "shortest_distances_of_other_pairs_Å": {"Al–Al": 2.77, "Mg–Al": 2.81, "Mg–Mg": 3.34}, "lowest_mixture_of_other_formulas": [{"formula": "Mg3Al14O24", "space_group": "Cm", "share_of_atoms": 0.837, "formation_energy_eV_per_atom": -3.26, "structure_is_from": "the Materials Project"}, {"formula": "MgO", "space_group": "Fm-3m", "share_of_atoms": 0.163, "formation_energy_eV_per_atom": -2.973, "structure_is_from": "the Materials Project"}], "energy_above_that_mixture_meV_per_atom": 7}, "measured": ["Measured on MgAl2O4 (Fd-3m): cohesive energy 6.101 eV per atom.", "Measured on MgAl2O4 (spinel, Fd-3m): density 3.6 g/cm³ (298 K).", "Measured on MgAl2O4 (spinel, Fd-3m): density 3.583 g/cm³ (at STP).", "Measured on MgAl2O4 (spinel, Fd-3m): density 3.583 g/cm³.", "Measured on MgAl2O4 (spinel, Fd-3m): formation enthalpy -2299.9 kJ/mol.", "Measured on MgAl2O4 (Fd-3m): formation enthalpy -2299.1 kJ/mol, or -3.4041 eV/atom (298.15 K, oxide melt solution calorimetry).", "Measured on MgAl2O4 (Fd-3m): volume 9.45 Å³/atom (diffraction).", "Measured on MgAl2O4 (Fd-3m): volume 9.42 Å³/atom (diffraction).", "Measured on MgAl2O4 (Fd-3m): volume 9.87 Å³/atom (diffraction)."], "notes_on_the_results": {"notes": ["Through its 6 O, Mg1 shares edges with 6 Al, and corners with 3 Mg (Mg–O–Mg 118°) and 3 Al. Through its 4 O, Mg2 shares corners with 3 Mg (Mg–O–Mg 118°) and 9 Al. Through its 4 O, Al1 shares corners with 3 Mg and 9 Al (Al–O–Al 123°). Through its 6 O, Al2 shares edges with 2 Mg and 4 Al, and corners with 3 Mg and 3 Al (Al–O–Al 123°).", "The crystal lies 48 meV per atom above another structure of this formula, a measured one (COD 9005807) in space group Fd-3m. That structure has a formation energy of −3.254 eV per atom and 9.4 Å³ per atom, and is listed with 14 atoms in its primitive cell. On its own mesh of k-points, that structure's gap is 6.2 eV in r²SCAN.", "No moments survive from a start with parallel spins.", "The band gap is direct, at Γ."]}, "run_times": {"relaxation_and_ground_state": ["The learned potential PET-MAD, first guess at the structure, which DFT may not use (14 atoms): 13 s on 4 vCPUs (AMD EPYC).", "r²SCAN single point, 2 runs (14 atoms): 7 s (4×4×4 k-mesh, spin-polarised) and 8 s (7×7×7 k-mesh) on 4 vCPUs (AMD EPYC).", "r²SCAN relaxation (14 atoms, 4×4×4 k-mesh, 5 steps): 10 s on 4 vCPUs (AMD EPYC).", "r²SCAN single point with band energies, 2 runs (14 atoms, 4×4×4 k-mesh): 6 s (bands at 3 k-points) and 15 s (bands at 60 k-points) on 4 vCPUs (AMD EPYC).", "Together these used 3.9 vCPU-minutes."]}}